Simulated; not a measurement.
{"formula": "ScV3O9", "space_group": "C2/c", "property": "lattice thermal conductivity", "of": {"temperature_K": 600}, "method": {"name": "the phonons' Boltzmann equation by relaxation times, with three-phonon and isotope scattering, and wave-like tunnelling between branches, on forces from r²SCAN", "program": "The DFT code and phono3py 4.13, with our own scripts for the force constants", "known_error": "In our tests near 300 K, some in PBEsol, crystals that were too anharmonic for this method or had imaginary modes came out at 0.3 to 4 times the measured value."}, "notes": ["The crystal is taken as perfectly ordered, and any mixing of its elements on one kind of site, as in a solid solution, would usually lower the conductivity, and greatly if their masses differ widely.", "An element's sites are numbered in the order in which the structure lists them.", "Wavevectors q are in the reciprocal axes of the conventional cell.", "The remaining notes are on the crystal's structure and ground state.", "In our tests on thirteen oxides of pentavalent V, the gap in r²SCAN was from 13% narrower than the measured one to 30% wider, and more often wider."], "caution": "Some of these results are doubtful; see the notes after them.", "structure": {"cell": {"a": 14.39, "b": 7.134, "c": 10.293, "beta": 125.99}, "sites": [["Sc", "4c", 0.25, 0.25, 0], ["V", "4e", 0, 0.4683, 0.25], ["V", "8f", 0.1172, 0.1023, 0.1774], ["O", "4a", 0, 0, 0], ["O", "8f", 0.0698, 0.3236, 0.1935], ["O", "8f", 0.0976, 0.3986, 0.9019], ["O", "8f", 0.1575, 0.0309, 0.8341], ["O", "8f", 0.2251, 0.1281, 0.1627]], "relaxed_in": "r²SCAN", "starting_structure": "a calculated one from the Alexandria database"}, "values": {"conductivity_W_per_m_K": null}, "ground_state": {"method": "r²SCAN", "program": "dft", "energy_above_hull_meV_per_atom": 0, "magnetic_order": "none"}, "notes_on_the_results": {"notes": ["The conductivity isn't settled, since the fitted force constants give imaginary phonons, among them one of 19i cm⁻¹ at q = (0, 2/3, 0) (in the Brillouin zone of C2/c), with 70% of its kinetic energy on O (25% on O4 and 16% on O3) and 26% on V (23% on V2), so the crystal may be unstable at 0 K in this method, though the error from the fit or the k-points can be as large in a soft mode.", "With the imaginary modes simply left out, phono3py gives 1.2 W/(m K) at 600 K, as a mean over directions, with principal values from 1.1 to 1.2. That is by relaxation times and tunnelling, and without four-phonon scattering. It may be far off, and counts as no value. In our test in DFT, five real crystals with modes of up to 110i cm⁻¹ came out at 0.3 to 1.9 times their measured conductivities.", "In its harmonic spectrum, by frozen waves, a mode at Γ or on the zone's boundary is too soft, beside the calculation's noise, to be sure of its frequency or that it's real."]}, "run_times": {"this_property": ["Drawing of randomly displaced supercells: 3 s on 4 vCPUs (Intel Xeon).", "r²SCAN single point, 70 runs: from 11 s (130 atoms, 1 k-point) to 60 s (130 atoms, 6 k-points) on 16 vCPUs (AMD EPYC), summing to 24 min.", "r²SCAN single point, 4 runs (78 atoms, 2 k-points): 24 to 27 s each on 4 vCPUs (AMD EPYC), summing to 1.7 min.", "r²SCAN DFPT permittivity and Born charges with their ground state (26 atoms, 24 k-points, further k-points of its own for the field's response): 21 s on 16 vCPUs (AMD EPYC).", "phono3py, harmonic phonons, after a fit of force constants to given forces (26 atoms, 210 q-points): 3.3 min on 16 vCPUs (Intel Xeon).", "phono3py, phonon Boltzmann transport by relaxation times with three-phonon scattering, after a fit of force constants to given forces (26 atoms, 210 q-points): 5.2 min on 16 vCPUs (Intel Xeon).", "Together these used 8.8 vCPU-hours."]}}